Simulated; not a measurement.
{"formula": "V2O3", "space_group": "R-3c", "property": "sound speeds, the Debye temperature, and rough estimates of the thermal conductivity", "method": {"name": "Christoffel's equation for sound, starting from the crystal as relaxed in r²SCAN", "program": "VASP 6.6.1", "in_general": "The elastic constants, from strained cells in the ground state's own method, give the speeds and the Debye temperature. Cahill's model gives the conductivity of a glass, and Slack's formula a rough one for the crystal, with no scattering calculated and the anharmonicity guessed from Poisson's ratio. In our test on 51 measured crystals, with r²SCAN's elastic constants, Slack's was typically off by a factor of 2.6, either way. The ground state's own program gives the stresses. Our own scripts fit the elastic constants to them, and apply the published formulas.", "caveats": ["The ground state's runs didn't search the filling of the open d or f shell, so a state of lower energy, perhaps with a gap, may have been missed."]}, "values": {"longitudinal_sound_speed_of_a_polycrystal_in_km/s": null, "shear_sound_speed_of_a_polycrystal_in_km/s": null, "Debye_mean_of_the_sound_speeds_in_km/s": null, "highest_sound_speed_in_any_direction_in_km/s": null, "lowest_sound_speed_in_any_direction_in_km/s": null, "acoustic_impedance_of_a_polycrystal_in_MRayl": null, "Debye_temperature_from_the_elastic_constants_in_K": null, "least_lattice_thermal_conductivity_at_300_K_by_Cahill's_model_in_W/(m_K)": null, "lattice_thermal_conductivity_at_300_K_by_Slack's_formula_in_W/(m_K)": null}, "structure": {"cell": {"a": 4.962, "c": 13.952}, "sites": [["V", "12c", 0, 0, 0.1537], ["O", "18e", 0.3121, 0, 0.25]], "relaxed_in": "r²SCAN", "starting_structure": "a measured one from the Crystallography Open Database"}, "notes_on_the_results": {"notes": ["Sound, from the elastic constants by VASP's r²SCAN: not settled, since a strained cell's calculation failed."]}, "run_times": {"this_calculation": ["The learned potential PET-OMat, finite-difference Hessian to precondition DFT's relaxation, 5 runs (20 atoms): 12 to 13 s each on 4 vCPUs (AMD EPYC), summing to 63 s.", "VASP, r²SCAN relaxation in a fixed cell for the elastic constants, 4 runs (20 atoms, 880 k-points, spin-polarised): from 2.7 h to 3.9 h (both of those: 5 steps) on 32 vCPUs, summing to 13 h.", "VASP, r²SCAN relaxation in a fixed cell for the elastic constants, unfinished (20 atoms, 880 k-points, spin-polarised): 10 h on 32 vCPUs (AMD EPYC).", "Together these used 751 vCPU-hours."]}}